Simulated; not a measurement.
{"formula": "Mn2PtN", "space_group": "Pmmn", "property": "relaxed structure and formation energy", "method": {"name": "r²SCAN", "program": "our DFT code", "known_error": "On magnetic metals in our tests, it missed measured formation enthalpies by 0.08 eV per atom and volumes by 2% on average. Its competing phases and elements may have used any of our builds. Put on one zero, their energies agreed within 0.13 meV per atom in nine of ten, but about one magnetic run in fifty ended in another state."}, "notes": ["A learned potential took the relaxation's first steps, and DFT finished it. No distortion of lower symmetry was looked for, except any that an order of spins or orbitals brings, so the crystal may be unstable against one.", "The values with spin–orbit coupling rest on a further run, with no atom moved and the spins started along c. All the others leave it out. In our tests on six compounds, our DFT code and VASP differed by 0.01 eV per atom on average in the coupling's effect on the formation energy.", "The hull is built from a list of measured and predicted phases of these elements, in the same method. Most of those were relaxed by a learned potential and then loosely by DFT, which in a few left the potential's cell as it was.", "In our tests the cohesive energies of 22 transition metals missed by 0.4 eV per atom on average, and a compound carries its elements' errors in proportion.", "The states at the Fermi level are averaged over about 0.1 eV.", "A label such as Mn1 counts that element's sites, in the structure's order.", "The formation energy is relative to antiferromagnetic δ-Mn (lower in r²SCAN than its usual form), fcc Pt and N₂ molecules.", "Our list of phases has no other structure of this formula, so none was compared.", "r²SCAN can give a metal moments that are too large, or that the real one lacks, and can choose the wrong order.", "r²SCAN's large moments on Mn made several metals' volumes over 5% too large in our tests."], "values": {"formation_energy_eV_per_atom": -0.564, "energy_above_hull_meV_per_atom": 110, "cohesive_energy_eV_per_atom": 4.8, "band_gap_eV": 0.0, "states_at_fermi_level_per_eV_per_atom": 0.3, "unenhanced_sommerfeld_coefficient_mJ_per_K2_per_mol_of_atoms": 0.7, "density_g_per_cm3": 10.92, "volume_Å3_per_atom": 12.12, "magnetic_order": "antiferromagnetic", "kind_of_order_is_decided_in_this_method": true, "net_moment_μB_per_formula_unit": 0.0, "formation_energy_with_spin_orbit_eV_per_atom": -0.551, "band_gap_with_spin_orbit_eV": 0.0, "states_at_fermi_level_with_spin_orbit_per_eV_per_atom": 0.31, "dimensions_of_bonding": 3, "is_polar": false, "nearest_neighbours_Å": {"Mn–N": 2.01, "Mn–Pt": 2.7}, "neighbours": {"Mn1": "4 N (2 at 2.01 and 2 at 2.05 Å), 1 Pt at 2.70 Å and 11 Mn at 2.86 to 2.99 Å", "Mn2": "2 N at 2.09 Å (87° apart), 5 Pt (1 at 2.71 and 4 at 2.73 Å) and 7 Mn (2 at 2.87, 4 at 2.92 and 1 at 2.99 Å)", "Pt": "6 Mn (1 at 2.70, 1 at 2.71 and 4 at 2.73 Å) and 6 Pt (2 at 2.87 and 4 at 2.92 Å)", "N": "6 Mn (2 at 2.01, 2 at 2.05 and 2 at 2.09 Å) [NMn₆ octahedron]"}, "lowest_mixture_of_other_formulas": [{"formula": "MnN", "space_group": "Fm-3m", "share_of_atoms": 0.5, "formation_energy_eV_per_atom": -0.587, "structure_is_from": "the Materials Project"}, {"formula": "MnPt", "space_group": "P4/mmm", "share_of_atoms": 0.5, "formation_energy_eV_per_atom": -0.76, "structure_is_from": "the Materials Project"}], "energy_above_that_mixture_meV_per_atom": 110}, "structure": {"origin_choice": 2, "cell": {"a": 2.867, "b": 4.029, "c": 8.396}, "sites": [["Mn", "2a", 0.25, 0.25, 0.0859], ["Mn", "2a", 0.25, 0.25, 0.7301], ["Pt", "2a", 0.25, 0.25, 0.4076], ["N", "2b", 0.25, 0.75, 0.089]], "relaxed_in": "r²SCAN", "before_relaxation": {"source": "a calculated one from the Alexandria database", "space_group": "Pmmn", "origin_choice": 2, "cell": {"a": 2.88, "b": 3.944, "c": 8.199}, "sites": [["Mn", "2a", 0.25, 0.25, 0.0896], ["Mn", "2a", 0.25, 0.25, 0.746], ["Pt", "2a", 0.25, 0.25, 0.4109], ["N", "2b", 0.25, 0.75, 0.0949]]}}, "notes_on_the_results": {"notes": ["Through its 4 N, Mn1 shares edges with 5 Mn, and corners with 10 Mn (Mn–N–Mn 89 to 179°). Through its 2 N, Mn2 shares an edge with 1 Mn, and corners with 8 Mn (Mn–N–Mn 87 to 179°). That count leaves out Pt.", "In its magnetic order, a distortion strains the crystal by up to 1.7% and shifts atoms by up to 0.02 Å, which is averaged out in the structure that is given. Before that averaging, Mn2 has 2 N at 2.04 and 2.14 Å.", "Its electrons could fill whole bands, but these overlap the next by at least 0.71 eV."]}, "run_times": {"relaxation_and_ground_state": ["The learned potential PET-OMat, first guess at the structure, which DFT may not use (8 atoms): 8 s on 4 vCPUs (AMD EPYC).", "Our DFT code, r²SCAN single point, 27 runs (8 atoms, spin-polarised): from 9 s (100 k-points) to 29 s (324 k-points, light settings) on 4 vCPUs, summing to 7.9 min.", "Our DFT code, r²SCAN single point, 29 runs (spin-polarised): from 5 s (16 atoms, 192 k-points, light settings) to 23 s (16 atoms, 189 k-points, light settings) on 16 vCPUs, summing to 5.2 min.", "Our DFT code, r²SCAN relaxation, 10 runs (spin-polarised): from 14 s (8 atoms, 420 k-points, 7 steps) to 34 s (16 atoms, 210 k-points, 9 steps) on 16 vCPUs (AMD EPYC), summing to 3.1 min.", "Our DFT code, r²SCAN single point with band energies (16 atoms, 420 k-points, bands at 298 k-points, spin-polarised): 56 s on 16 vCPUs (AMD EPYC).", "Our DFT code, r²SCAN single point with density of states (16 atoms, 105 k-points, 840-point k-mesh for the density of states, spin-polarised): 20 s on 16 vCPUs (AMD EPYC).", "Our DFT code, r²SCAN+SOC single point with density of states (16 atoms, 105 k-points, 840-point k-mesh for the density of states): 87 s on 16 vCPUs (AMD EPYC).", "Together these used 3.5 vCPU-hours."]}}